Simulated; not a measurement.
{"formula": "VCrGaN", "space_group": "P-3m1", "property": "orbital make-up of the electronic states", "method": {"name": "r²SCAN, with Löwdin's projections of the states", "program": "our DFT code", "known_error": "In our tests on 61 crystals, our DFT code and VASP agreed within 0.05 eV on a centre and 1 point on a share nine times in ten, but another choice of orbitals often changes a share by 10 to 60% of itself, and typically moves a centre by 0.1 eV, or by 0.3 for an early metal's d and 0.7 for a metal's p."}, "notes": ["Our DFT code projects the states on free atoms' orbitals, made orthogonal by Löwdin's method, and our own script averages over energy, so counts and shares are approximate.", "A shell's centre is the mean energy of the middle 80% of its filled states, over all its element's atoms, and its marks are the means around their 10% and 90% points. Its count includes its share of the bonds, so a formally empty shell has one too.", "What a shell has below the lowest energy that is counted, as in the 2s bands of N, O and F, is left out, so its count can be short.", "Energies are from the Fermi level, and states are counted down to −12 eV, or −17 for Ga 4s. A shell may have gaps between its marks, so its centre is a mean and needn't be a level. Weight in a distant band can pull a mark far out, and the centre too.", "Densities of states are of both spins, and are converged to about 5%, except beside narrow peaks and in dips. Those at the Fermi level are averaged over about 0.1 eV, so beside a steep edge they take in its tail.", "The rest of the states lies in shells that aren't named, such as most elements' outer s, or in no orbital, as between the atoms. Most metals' empty p shells aren't projected on, so their neighbours' counts and shares take in part of that weight.", "The remaining notes are on the crystal's structure and ground state.", "r²SCAN can give a metal moments that are too large, or that the real one lacks, and can choose the wrong order."], "caution": "The crystal's structure or ground state is in some doubt; see the notes after the results.", "structure": {"cell": {"a": 2.897, "c": 12.913}, "sites": [["V", "2d", "1/3", "2/3", 0.0858], ["Cr", "2d", "1/3", "2/3", 0.4111], ["Ga", "2d", "1/3", "2/3", 0.7518], ["N", "1a", 0, 0, 0], ["N", "1b", 0, 0, 0.5]], "relaxed_in": "r²SCAN", "starting_structure": "a calculated one from the Open Quantum Materials Database"}, "values": {"filled_shells": {"V 3d": {"electrons_per_atom": 3.8, "centre_eV": -2.56, "lower_mark_eV": -6.6, "upper_mark_eV": -0.4}, "Cr 3d": {"electrons_per_atom": 4.8, "centre_eV": -2.62, "lower_mark_eV": -6.1, "upper_mark_eV": -0.7}, "Ga 4s": {"electrons_per_atom": 1.1, "centre_eV": -6.84, "lower_mark_eV": -10.1, "upper_mark_eV": -3.2}, "Ga 4p": {"electrons_per_atom": 2.3, "centre_eV": -3.75, "lower_mark_eV": -8.3, "upper_mark_eV": -1.4}, "N 2p": {"electrons_per_atom": 4.1, "centre_eV": -6.12, "lower_mark_eV": -7.5, "upper_mark_eV": -3.6}}, "states_at_the_fermi_level_per_eV_per_atom": 0.59, "mean_states_per_eV_per_atom_in_ranges_from_the_fermi_level": {"−1.5 to 0 eV": 0.55, "−0.3 to 0 eV": 0.52, "0 to 0.3 eV": 0.58, "0 to 1.5 eV": 0.66}, "shares_at_the_fermi_level_percent": {"V 3d": 44, "Cr 3d": 42, "Ga 4p": 6, "N 2p": 4, "Ga 4s": 1, "the rest": 2}, "states_at_the_fermi_level_per_eV_per_atom_of_its_element": {"V 3d": 1.04, "Cr 3d": 0.99, "Ga 4s": 0.028, "Ga 4p": 0.14, "N 2p": 0.096}}, "ground_state": {"method": "r²SCAN", "program": "our DFT code", "energy_above_hull_meV_per_atom": 75, "magnetic_order": "antiferromagnetic"}, "notes_on_the_results": {"notes": ["Within 1.5 eV of the Fermi level the density of states, per eV and atom and averaged over about 0.1 eV, is highest (0.95) at +1.45 eV. Within 1.5 eV of the Fermi level it is lowest (0.36) at −0.40 eV.", "The remaining notes are on the crystal's structure and ground state.", "A non-collinear magnetic order, of which none was calculated, is likely to be lower.", "In its magnetic order, a distortion strains the crystal by up to 0.3% and shifts atoms by up to 0.04 Å, which is averaged out in the structure that is given."]}, "run_times": {"this_property": ["Our DFT code, r²SCAN single point with density of states (32 atoms, 126 k-points, 780-point k-mesh for the density of states, spin-polarised): 8.4 min on 16 vCPUs (Intel Xeon)."]}}